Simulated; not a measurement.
{"material": "P6₃/mmc Ti₂AlC(0001) on Pm-3m Pd₃Sn(111)", "family": "joints between two conductors", "design": {"substrate": "Pd3Sn", "film": "Ti2AlC", "fit": 1}, "method": "One abrupt interface between two stoichiometric slabs in vacuum, at 0 K, with the film strained to the substrate. Each crystal was relaxed beforehand in r²SCAN+rVV10 in VASP. The learned potential PET-MAD ranked its faces and endings, and with D3 chose the arrangement, and but for a ferromagnet set the film's thinning and inner displacements and each slab's far face, which DFT holds as they are. r²SCAN+rVV10 in our DFT code (PAW, 480 eV, dipole correction) relaxed up to 6 Å on each side of the interface, and the same atoms of each slab alone, for up to three pairs of endings. The values are those of the pair with the highest work of separation less what its two cuts cost in the potential.", "check_against_measurements": {"summary": "The works were compared with published values for 30 pairs. The 6 pairs of solid elements, whose values rest on estimated surface energies, were 0.27 J/m² off (root mean square), but the 24 of a metal on a carbide, nitride or boride, mostly measured as liquid drops and then raised by 28% (the median by which the solid metals' calculated surface energies exceed their liquids' measured surface tensions), were 1.3 J/m² too high on average, and their differences hardly beat predicting none (1.15 against 1.26 J/m²). The work functions of 41 faces, nearly all of elements, were 0.31 eV off, and 0.11 eV too low on average. Works between other compounds, and the distance, are unchecked. About a fifth of the library was added after this comparison: most of its magnets, ordered alloys and semimetals, every crystal of over 24 atoms, and those with Pr, Nd or a noble gas.", "properties": {"work of separation": {"bar": "missed, with an error in a change of 1.18 J/m², against a bar of 0.45 and 1.44 for predicting no change", "least_change_taken_as_resolved": "1.45 J/m²"}, "contact potential": {"bar": "missed, with an error in a change of 0.41 eV, against a bar of 0.30 and 0.82 for predicting no change", "least_change_taken_as_resolved": "0.45 eV"}}}, "known_limit": "Where a line on other endings gives only their values, their warnings weren't printed. Such an ending may have a field, charge in its bands, next to no gap or rearranged atoms, as about half of those in a test of junctions did.", "warnings": ["Nothing tests whether the two crystals would react, or whether this interface could be grown. Other faces, endings or oxygen contents can give very different values."], "substrate": {"formula": "Pd3Sn", "space_group": "Pm-3m", "lattice_lengths_A": [3.993, 3.993, 3.993], "face": "(111)", "cells_in_the_ending": 1, "outer_planes_before_relaxing": "Pd₃Sn, Pd₃Sn at 2.3 Å", "bare_work_function_eV": 4.73}, "film": {"formula": "Ti2AlC", "space_group": "P6_3/mmc", "lattice_lengths_A": [3.052, 3.052, 13.682], "face": "(0001)", "cells_in_the_ending": 1, "outer_planes_before_relaxing": "Ti, C at 1.1 Å, Ti at 2.3 Å", "bare_work_function_eV": 4.72}, "fit": "13 cells of Ti₂AlC(0001) on 4 of Pd₃Sn(111), with [2-750] along [10-1], in 110.5 Å² and 184 atoms; the film is strained by +2.6% and +2.6% in the plane and −1.2% along its normal", "values": {"work_of_separation_J_per_m2": 4.19, "shortest_distance_across_A": 2.45, "contact_potential_eV": -0.01}, "standard_errors": {}, "definitions": {"work_of_separation_J_per_m2": "The energy to part the interface into two relaxed slabs, with the film still strained.", "shortest_distance_across_A": "The shortest distance between an atom of the substrate and one of the film.", "contact_potential_eV": "The film's work function less the substrate's, on the bare faces that join."}, "search": ["the learned potential PET-MAD, with D3's dispersion, relaxed 32 placings of 2 pairs of endings, and has a work of separation of 4.49 J/m² for this one", "Pd₃Sn ends, before relaxing and in one cell of its face, in Pd₃Sn, Pd₃Sn at 2.3 Å", "Ti₂AlC ends, before relaxing and in one cell of its face, in Ti, C at 1.1 Å, Ti at 2.3 Å"], "other_endings": ["in the same DFT with Ti₂AlC ending in Al, Ti at 2.3 Å, which ranks 0.96 J/m² behind: contact potential −0.39 eV and work of separation 3.23 J/m²"], "bonding": "shortest distance across 2.45 Å (Ti–Pd, the film's atom first); contacts within 1.17 times their covalent radii and 0.7 Å of both atoms' shortest: Ti–Pd 22.6 per nm² at 2.45–3.24 Å, Ti–Sn 7.2 per nm² at 2.78–3.32 Å", "structure": {"cell_A": [[11.294, 0.0, 0.0], [-5.647, 9.781, 0.0], [0.0, 0.0, 35.84]], "symbols": "Pd Pd Pd Sn Pd Pd Pd Sn Pd Pd Pd Sn Pd Pd Pd Sn Pd Pd Pd Sn Pd Pd Pd Sn Pd Pd Pd Sn Pd Pd Pd Sn Pd Pd Pd Sn Pd Pd Pd Sn Pd Pd Pd Sn Pd Pd Pd Sn Pd Pd Pd Sn Pd Pd Pd Sn Pd Pd Pd Sn Pd Pd Pd Sn Pd Pd Pd Sn Pd Pd Pd Sn Pd Pd Pd Sn Pd Pd Pd Sn Al Ti C Ti Al Ti C Ti Al Ti C Ti Al Ti C Ti Al Ti C Ti Al Ti C Ti Al Ti C Ti Al Ti C Ti Al Ti C Ti Al Ti C Ti Al Ti C Ti Al Ti C Ti Al Ti C Ti Al Ti C Ti Al Ti C Ti Al Ti C Ti Al Ti C Ti Al Ti C Ti Al Ti C Ti Al Ti C Ti Al Ti C Ti Al Ti C Ti Al Ti C Ti Al Ti C Ti Al Ti C Ti Al Ti C Ti", "substrate_atoms": 80, "positions_from_the_learned_potential_A": [[4.24, 0.81, 6.64], [2.82, 3.26, 6.64], [1.41, 0.81, 6.64], [-0.0, 3.26, 6.55], [1.4, 2.45, 8.89], [-2.82, 9.78, 8.89], [4.24, 2.45, 8.89], [0.0, 9.78, 8.87], [-1.41, 4.08, 11.17], [-0.0, 1.63, 11.17], [1.41, 4.08, 11.17], [2.82, 1.63, 11.17], [4.27, 0.8, 13.5], [2.81, 3.2, 13.46], [1.42, 0.8, 13.51], [-0.05, 3.25, 13.47], [1.25, 2.45, 15.87], [2.86, 0.13, 15.93], [4.22, 2.43, 15.89], [5.65, 9.75, 15.74], [1.42, 5.7, 6.64], [0.0, 8.16, 6.64], [-1.41, 5.71, 6.64], [-2.83, 8.15, 6.55], [-1.42, 7.34, 8.89], [-0.0, 4.89, 8.89], [1.41, 7.34, 8.89], [2.83, 4.89, 8.87], [-4.24, 8.97, 11.17], [-2.82, 6.52, 11.17], [-1.41, 8.97, 11.17], [0.0, 6.52, 11.17], [1.36, 5.64, 13.42], [0.09, 8.16, 13.44], [-1.46, 5.81, 13.44], [-2.82, 8.19, 13.48], [-1.26, 7.57, 15.8], [-0.2, 4.96, 15.76], [1.52, 7.17, 15.73], [-2.89, 5.03, 15.66], [9.89, 0.81, 6.64], [8.47, 3.26, 6.64], [7.06, 0.81, 6.64], [5.64, 3.26, 6.55], [7.05, 2.45, 8.89], [2.82, 9.78, 8.89], [-1.41, 2.45, 8.89], [-5.64, 9.78, 8.87], [4.24, 4.08, 11.17], [5.65, 1.63, 11.17], [7.06, 4.08, 11.17], [8.47, 1.63, 11.17], [9.9, 0.84, 13.51], [8.46, 3.3, 13.49], [7.12, 0.84, 13.47], [5.65, 3.25, 13.49], [7.08, 2.46, 15.89], [2.91, 9.65, 15.86], [9.76, 2.45, 15.91], [5.84, 0.04, 15.66], [7.07, 5.7, 6.64], [5.65, 8.16, 6.64], [4.24, 5.71, 6.64], [2.82, 8.15, 6.55], [4.22, 7.34, 8.89], [5.65, 4.89, 8.89], [-4.23, 7.34, 8.89], [-2.82, 4.89, 8.87], [1.41, 8.97, 11.17], [2.82, 6.52, 11.17], [4.24, 8.97, 11.17], [5.65, 6.52, 11.17], [7.01, 5.73, 13.47], [5.64, 8.14, 13.52], [4.22, 5.67, 13.48], [2.87, 8.13, 13.46], [4.31, 7.16, 15.9], [5.63, 4.84, 15.89], [-4.15, 7.41, 15.89], [2.71, 4.74, 15.62], [6.03, 1.36, 29.29], [5.59, 3.12, 27.09], [7.33, 2.62, 25.95], [6.03, 1.36, 24.82], [5.59, 3.12, 22.6], [6.02, 1.36, 20.38], [7.32, 2.61, 19.27], [5.6, 3.13, 18.13], [3.86, 3.62, 29.29], [3.42, 5.38, 27.09], [5.16, 4.88, 25.95], [3.85, 3.62, 24.82], [3.42, 5.38, 22.6], [3.86, 3.63, 20.38], [5.17, 4.88, 19.27], [3.49, 5.44, 18.17], [2.99, 0.61, 29.29], [2.55, 2.37, 27.09], [4.29, 1.87, 25.95], [2.99, 0.61, 24.82], [2.55, 2.37, 22.6], [2.98, 0.6, 20.4], [4.29, 1.87, 19.26], [2.57, 2.35, 18.12], [1.69, 5.88, 29.29], [1.25, 7.63, 27.09], [2.99, 7.13, 25.95], [1.68, 5.88, 24.82], [1.25, 7.64, 22.6], [1.68, 5.89, 20.37], [2.97, 7.17, 19.23], [1.22, 7.68, 18.13], [0.82, 2.87, 29.29], [0.38, 4.62, 27.09], [2.12, 4.12, 25.95], [0.81, 2.87, 24.82], [0.38, 4.63, 22.6], [0.84, 2.87, 20.38], [2.16, 4.13, 19.23], [0.42, 4.59, 18.13], [5.6, 9.64, 29.29], [-0.49, 1.62, 27.09], [1.25, 1.11, 25.95], [5.59, 9.64, 24.82], [-0.49, 1.62, 22.6], [5.59, 9.64, 20.39], [1.27, 1.11, 19.26], [-0.47, 1.61, 18.15], [-0.48, 8.14, 29.29], [4.72, 0.11, 27.09], [0.81, 9.39, 25.95], [-0.49, 8.14, 24.82], [4.72, 0.11, 22.6], [-0.5, 8.12, 20.37], [0.78, 9.41, 19.23], [4.64, 0.11, 18.17], [-1.35, 5.13, 29.29], [-1.79, 6.88, 27.09], [-0.05, 6.38, 25.95], [-1.36, 5.13, 24.82], [-1.79, 6.88, 22.6], [-1.34, 5.12, 20.37], [-0.05, 6.37, 19.2], [-1.83, 6.84, 18.12], [9.07, 2.12, 29.29], [8.63, 3.87, 27.09], [-0.92, 3.37, 25.95], [9.07, 2.12, 24.82], [8.63, 3.87, 22.6], [9.08, 2.12, 20.39], [-0.89, 3.37, 19.25], [8.65, 3.8, 18.17], [2.56, 8.89, 29.29], [7.76, 0.86, 27.09], [9.5, 0.36, 25.95], [2.55, 8.89, 24.82], [7.76, 0.86, 22.6], [2.54, 8.91, 20.38], [9.5, 0.39, 19.26], [7.75, 0.89, 18.13], [-3.52, 7.38, 29.29], [-3.96, 9.14, 27.09], [-2.23, 8.64, 25.95], [-3.53, 7.38, 24.82], [-3.96, 9.14, 22.6], [-3.54, 7.36, 20.38], [-2.25, 8.6, 19.25], [-3.98, 9.13, 18.14], [6.9, 4.37, 29.29], [6.46, 6.13, 27.09], [-3.1, 5.63, 25.95], [6.9, 4.37, 24.82], [6.46, 6.13, 22.6], [6.9, 4.37, 20.39], [-3.11, 5.59, 19.25], [6.45, 6.13, 18.12], [4.73, 6.63, 29.29], [4.29, 8.39, 27.09], [6.03, 7.89, 25.95], [4.72, 6.63, 24.82], [4.29, 8.39, 22.6], [4.71, 6.65, 20.39], [6.01, 7.88, 19.26], [4.29, 8.42, 18.13]], "relaxed_positions_A": [[4.24, 0.81, 6.64], [2.82, 3.26, 6.64], [1.41, 0.81, 6.64], [-0.0, 3.26, 6.55], [1.4, 2.45, 8.89], [-2.82, 9.78, 8.89], [4.24, 2.45, 8.89], [0.0, 9.78, 8.87], [-1.41, 4.08, 11.17], [0.0, 1.63, 11.17], [1.41, 4.08, 11.17], [2.82, 1.63, 11.17], [4.27, 0.81, 13.51], [2.82, 3.19, 13.46], [1.42, 0.8, 13.52], [-0.05, 3.25, 13.47], [1.27, 2.42, 15.9], [2.85, 0.11, 15.96], [4.22, 2.43, 15.93], [5.65, 9.75, 15.76], [1.42, 5.7, 6.64], [0.0, 8.16, 6.64], [-1.41, 5.71, 6.64], [-2.83, 8.15, 6.55], [-1.42, 7.34, 8.89], [-0.0, 4.89, 8.89], [1.41, 7.34, 8.89], [2.83, 4.89, 8.87], [-4.24, 8.97, 11.17], [-2.82, 6.52, 11.17], [-1.41, 8.97, 11.17], [0.0, 6.52, 11.17], [1.35, 5.63, 13.43], [0.09, 8.15, 13.44], [-1.47, 5.8, 13.45], [-2.82, 8.19, 13.48], [-1.26, 7.57, 15.83], [-0.21, 4.96, 15.79], [1.53, 7.17, 15.75], [-2.91, 5.05, 15.67], [9.89, 0.81, 6.64], [8.47, 3.26, 6.64], [7.06, 0.81, 6.64], [5.64, 3.26, 6.55], [7.05, 2.45, 8.89], [2.82, 9.78, 8.89], [-1.41, 2.45, 8.89], [-5.64, 9.78, 8.87], [4.24, 4.08, 11.17], [5.65, 1.63, 11.17], [7.06, 4.08, 11.17], [8.47, 1.63, 11.17], [9.89, 0.83, 13.52], [8.46, 3.3, 13.51], [7.12, 0.85, 13.47], [5.65, 3.25, 13.48], [7.08, 2.47, 15.95], [2.92, 9.68, 15.89], [9.77, 2.45, 15.95], [5.85, 0.03, 15.65], [7.07, 5.7, 6.64], [5.65, 8.16, 6.64], [4.24, 5.71, 6.64], [2.82, 8.15, 6.55], [4.22, 7.34, 8.89], [5.65, 4.89, 8.89], [-4.23, 7.34, 8.89], [-2.82, 4.89, 8.87], [1.41, 8.97, 11.17], [2.82, 6.52, 11.17], [4.24, 8.97, 11.17], [5.65, 6.52, 11.17], [6.99, 5.73, 13.47], [5.64, 8.15, 13.53], [4.21, 5.67, 13.5], [2.87, 8.13, 13.45], [4.31, 7.18, 15.93], [5.62, 4.85, 15.94], [-4.18, 7.41, 15.91], [2.69, 4.72, 15.63], [6.03, 1.36, 29.34], [5.59, 3.12, 27.14], [7.33, 2.62, 26.0], [6.02, 1.36, 24.87], [5.59, 3.12, 22.65], [6.02, 1.36, 20.4], [7.33, 2.62, 19.3], [5.6, 3.13, 18.15], [3.86, 3.62, 29.34], [3.42, 5.38, 27.14], [5.16, 4.88, 26.0], [3.85, 3.62, 24.87], [3.42, 5.38, 22.65], [3.86, 3.62, 20.4], [5.17, 4.89, 19.3], [3.5, 5.44, 18.18], [2.99, 0.61, 29.34], [2.55, 2.37, 27.14], [4.29, 1.87, 26.0], [2.98, 0.61, 24.87], [2.55, 2.37, 22.65], [2.98, 0.61, 20.42], [4.28, 1.87, 19.29], [2.56, 2.36, 18.13], [1.69, 5.88, 29.34], [1.25, 7.63, 27.14], [2.98, 7.13, 26.0], [1.68, 5.88, 24.87], [1.25, 7.64, 22.65], [1.68, 5.89, 20.38], [2.98, 7.17, 19.26], [1.23, 7.68, 18.14], [0.82, 2.87, 29.34], [0.38, 4.63, 27.14], [2.12, 4.12, 26.0], [0.81, 2.87, 24.87], [0.38, 4.63, 22.65], [0.84, 2.88, 20.4], [2.16, 4.14, 19.25], [0.42, 4.58, 18.14], [5.6, 9.64, 29.34], [-0.49, 1.62, 27.14], [1.25, 1.11, 26.0], [5.59, 9.64, 24.87], [-0.49, 1.62, 22.65], [5.59, 9.65, 20.41], [1.27, 1.12, 19.28], [-0.47, 1.63, 18.16], [-0.48, 8.14, 29.34], [4.72, 0.11, 27.14], [0.81, 9.39, 26.0], [-0.49, 8.14, 24.87], [4.72, 0.11, 22.65], [-0.49, 8.13, 20.39], [0.79, 9.41, 19.25], [4.64, 0.13, 18.18], [-1.35, 5.13, 29.34], [-1.79, 6.88, 27.14], [-0.06, 6.38, 26.0], [-1.36, 5.13, 24.87], [-1.79, 6.88, 22.65], [-1.35, 5.13, 20.39], [-0.05, 6.38, 19.22], [-1.83, 6.86, 18.13], [9.07, 2.12, 29.34], [8.63, 3.87, 27.14], [-0.93, 3.37, 26.0], [9.07, 2.12, 24.87], [8.63, 3.87, 22.65], [9.07, 2.12, 20.42], [-0.9, 3.36, 19.28], [8.65, 3.8, 18.18], [2.56, 8.89, 29.34], [7.76, 0.86, 27.14], [9.5, 0.36, 26.0], [2.55, 8.89, 24.87], [7.76, 0.87, 22.65], [2.54, 8.91, 20.39], [9.5, 0.39, 19.27], [7.76, 0.88, 18.14], [-3.53, 7.38, 29.34], [-3.97, 9.14, 27.14], [-2.23, 8.64, 26.0], [-3.53, 7.38, 24.87], [-3.97, 9.14, 22.65], [-3.54, 7.37, 20.4], [-2.24, 8.62, 19.27], [-3.96, 9.13, 18.15], [6.9, 4.37, 29.34], [6.46, 6.13, 27.14], [-3.1, 5.63, 26.0], [6.89, 4.37, 24.87], [6.46, 6.13, 22.65], [6.9, 4.38, 20.41], [-3.1, 5.6, 19.26], [6.46, 6.15, 18.14], [4.73, 6.63, 29.34], [4.29, 8.39, 27.14], [6.02, 7.89, 26.0], [4.72, 6.63, 24.87], [4.29, 8.39, 22.65], [4.73, 6.65, 20.42], [6.02, 7.89, 19.28], [4.28, 8.42, 18.14]], "largest_force_eV_per_A": 0.015}, "run_times": ["structure search with the learned potential PET-MAD and D3 (184 atoms): 198 s on 16 vCPUs (AMD EPYC).", "r²SCAN+rVV10 relaxation of a slab in our DFT code, 5 runs (80 to 184 atoms): 29 to 592 s each on 16 vCPUs (AMD EPYC).", "r²SCAN+rVV10 single point of a slab in our DFT code, 2 runs (184 atoms): 279 to 381 s each on 60 vCPUs (AMD EPYC).", "r²SCAN+rVV10 single point of a slab in our DFT code, 3 runs (80 to 104 atoms): 33 to 133 s each on 16 vCPUs (AMD EPYC, Intel Xeon)."]}